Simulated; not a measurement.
{"formula": "LaTmO3", "space_group": "Pnma", "property": "electric field gradients and quadrupole couplings", "method": {"name": "r²SCAN", "program": "our DFT code", "known_error": "In our tests on 74 crystals, 83 quadrupole couplings of various elements lay typically 10% from the measured ones, and within 25% four times in five, though small ones can be far off."}, "notes": ["The gradients are for atoms at rest. Vzz is the tensor's principal value of largest size. A coupling is the size of eQVzz/h, for the isotope's tabulated quadrupole moment Q (Stone, IAEA, INDC(NDS)-0833, 2021). A site's number counts its element's sites in the structure's order.", "Any hyperfine field from the 4f moments of Tm is left out.", "The remaining notes are on the crystal's structure and ground state.", "Tm is calculated as trivalent, with its 4f electrons held in the core, so their moment and levels are left out. Its PAW file is pslibrary's, regenerated with an added f projector that was set by agreement with VASP.", "Tm's empty 4f level may really lie below the conduction band, and narrow the gap.", "The gap in r²SCAN is usually too narrow, unless a real 4f level lies inside it."], "caution": "The crystal's structure or ground state is in some doubt; see the notes after the results.", "values": {"sites": {"La": {"Vzz_1e21_V_per_m2": -15.1, "asymmetry": 0.45, "Vzz_axis": "at 64° to its shortest bond (to O)", "isotope": "139La", "quadrupole_coupling_size_MHz": 75.0, "highest_NQR_line_MHz": 15.7}, "Tm": {"Vzz_1e21_V_per_m2": null}, "O1": {"Vzz_1e21_V_per_m2": 0.96, "asymmetry": 0.71, "isotope": "17O", "quadrupole_coupling_size_MHz": 0.592, "highest_NQR_line_MHz": 0.164}, "O2": {"Vzz_1e21_V_per_m2": 2.66, "asymmetry": 0.34, "isotope": "17O", "quadrupole_coupling_size_MHz": 1.64, "highest_NQR_line_MHz": 0.483}}}, "structure": {"cell": {"a": 6.017, "b": 8.394, "c": 5.828}, "sites": [["La", "4c", 0.0487, 0.25, 0.4854], ["Tm", "4a", 0, 0, 0], ["O", "4c", 0.4485, 0.25, 0.6212], ["O", "8d", 0.196, 0.5645, 0.6944]], "relaxed_in": "r²SCAN", "starting_structure": "a calculated one from the Materials Project"}, "ground_state": {"method": "r²SCAN", "program": "our DFT code", "energy_above_hull_meV_per_atom": 0, "magnetic_order_without_4f_moments": "none"}, "notes_on_the_results": {"notes": ["In 10²¹ V/m², Vzz comes out as +6.62 (asymmetry 0.64) at Tm. That isn't given as a value, since the 4f electrons are frozen as a round shell, which leaves out their own gradient.", "The remaining notes are on the crystal's structure and ground state.", "Learned potentials relaxed some other structures of this formula and put them higher, and DFT didn't calculate them, so one may still be lower."]}, "run_times": {"this_property": ["Our DFT code, r²SCAN single point with electric field gradients (20 atoms, 144 k-points): 22 s on 4 vCPUs (AMD EPYC)."]}}